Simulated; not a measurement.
{"material": "amorphous Si₅₆B₂₂P₂₂ oxide", "family": "silicate glasses and oxynitrides", "design": {"base": "Si", "second": "B", "second_percent": 22, "third": "P", "third_percent": 22, "fourth": null, "fourth_percent": 0, "nitrogen": 0}, "nominal_atomic_percent": {"B": 7.33, "O": 66.67, "P": 7.33, "Si": 18.67}, "method": "One cell of this glass, which learned potentials quenched from the melt and DFT then relaxed. One cell's values scatter about the glass's. Springs kept the hot anions from pairing. So fast a quench leaves more disorder than a real glass has, and the composition may really crystallise or unmix. VASP then calculated the cells in r²SCAN+rVV10 at one k-point, without spin. A cell counts as relaxed if no force is over 0.15 eV/Å. A learned potential proposes how the ions follow a strain or a field, and directions in which it slides are pinned. That can leave one cell's modulus a fifth too high. The moduli are Voigt's averages, an upper bound. Neighbours are counted within 1.32 times the cation's usual distance to its three nearest anions, and their means are over the cations. The mean bond length averages each kind of bond's median. The formation energy is from the elements' crystals and molecules, whose runs had their own cutoff and k-meshes, with no correction. The electrons' responses are plain r²SCAN's. The spectrum is of independent electrons on a finer mesh, with the empty bands raised by HSE06's shift. Tauc's line is fitted where α is 30,000 to 200,000 per cm, and no gap is given where it ends well below the cells' lowest transitions. The index is at 633 nm, from ε∞ in a finite field, with that spectrum's dispersion.", "check_against_measurements": {"summary": "Against measurements on dense films and bulk glasses of oxides and oxynitrides, this method's mean error, and its root-mean-square error in a change, were: density 1% low and 5% (45 cases); Young's modulus 18% low and 21% (29 cases); index 1% high and 3% (34 cases); dielectric constant κ 3% low and 37% (76 cases); Tauc gap 13% low and 23% (31 cases, and 1 with no value). Over amorphous materials of all sorts, they were 1% high and 2% for 50 bond lengths, and 1% high and 13% for 53 coordination numbers. No formation energy or thermal conductivity was compared.", "properties": {"density": {"bar": "met", "least_change_taken_as_resolved": "12%"}, "Young's modulus": {"bar": "missed, with an error in a change of 21% (23% among films), against a bar of 11% and 64% for predicting no change", "least_change_taken_as_resolved": "26%"}, "refractive index": {"bar": "missed, with an error in a change of 4.1% among films, against a bar of 3.5% and 19% for predicting no change", "least_change_taken_as_resolved": "7%"}, "dielectric constant κ": {"bar": "missed, with an error in a change of 37% (45% among films), against a bar of 15% and 90% for predicting no change", "least_change_taken_as_resolved": "57%"}, "Tauc gap": {"bar": "missed, with an error in a change of 23%, against a bar of 9% and 39% for predicting no change", "least_change_taken_as_resolved": "26%"}, "mean bond length": {"bar": "missed, with an error in a change of 2.7% among films, against a bar of 2% and 22% for predicting no change", "least_change_taken_as_resolved": "4%"}, "mean coordination number": {"bar": "missed, with an error in a change of 13% (15% among films), against a bar of 10% and 69% for predicting no change", "least_change_taken_as_resolved": "17%"}}}, "atoms_in_the_cell": {"B": 8, "O": 68, "P": 8, "Si": 18}, "density_g_per_cm3": 2.351, "youngs_modulus_gpa": 57.404, "mean_coordination": 3.824, "mean_bond_length_angstrom": 1.549, "formation_energy_ev_per_atom": -2.679, "static_dielectric_constant": 4.168, "refractive_index": 1.502, "tauc_gap_ev": 7.904, "bulk_modulus_gpa": 37.716, "shear_modulus_gpa": 23.029, "electronic_dielectric_constant": 2.23, "hse06_gap_between_levels_at_gamma_ev": 5.643, "failures": [], "structure_from_the_learned_potential": {"cubic_cell_side_angstrom": 11.051, "positions_angstrom": {"B": [[3.561, 2.988, 10.281], [3.779, 7.473, 3.198], [8.201, 6.08, 1.255], [7.641, 1.785, 4.017], [7.509, 7.852, 10.849], [4.533, 2.195, 6.675], [5.269, 8.696, 6.289], [4.903, 5.418, 3.001]], "O": [[1.404, 2.48, 1.464], [3.831, 8.512, 4.081], [10.521, 4.34, 4.858], [0.761, 5.526, 9.862], [8.954, 7.013, 1.923], [3.777, 2.92, 0.648], [4.891, 0.809, 6.731], [6.011, 0.178, 0.844], [6.328, 1.514, 9.612], [6.558, 9.585, 2.866], [5.626, 2.858, 7.478], [0.067, 4.961, 7.339], [4.265, 9.383, 1.343], [7.93, 7.374, 5.767], [9.556, 1.78, 8.637], [9.288, 5.138, 9.184], [10.961, 0.452, 0.259], [10.253, 8.048, 5.849], [9.868, 2.335, 2.049], [4.922, 6.788, 2.908], [3.264, 1.631, 9.704], [4.475, 2.779, 5.397], [1.018, 1.702, 8.591], [10.436, 7.292, 8.44], [7.215, 5.948, 7.685], [2.684, 0.018, 7.861], [7.508, 6.518, 0.158], [5.688, 4.684, 2.199], [5.582, 7.391, 6.614], [3.972, 4.867, 3.81], [7.185, 3.757, 9.118], [1.083, 6.342, 4.993], [8.978, 1.781, 4.392], [2.575, 7.161, 2.622], [9.606, 0.131, 2.582], [3.157, 2.416, 7.333], [1.077, 5.001, 2.766], [3.151, 10.826, 5.148], [2.097, 9.978, 2.798], [2.56, 5.555, 0.534], [1.79, 9.697, 0.209], [6.037, 9.445, 5.454], [10.296, 9.116, 0.985], [8.725, 4.025, 6.824], [2.488, 3.837, 9.846], [6.469, 5.401, 5.265], [0.4, 1.385, 3.982], [3.217, 0.677, 1.289], [10.673, 9.578, 9.541], [6.636, 8.71, 0.383], [4.24, 9.238, 6.955], [8.411, 0.855, 0.194], [6.755, 2.756, 0.801], [10.784, 8.037, 3.374], [0.44, 6.89, 1.124], [4.827, 3.535, 9.746], [1.455, 8.928, 5.147], [10.855, 2.413, 6.572], [2.022, 3.786, 4.915], [3.445, 2.392, 3.035], [10.753, 11.037, 7.14], [6.901, 0.672, 4.31], [3.119, 6.264, 9.197], [7.146, 2.84, 3.352], [8.764, 9.077, 7.484], [8.474, 9.637, 4.962], [8.18, 4.798, 1.704], [8.357, 8.303, 9.875]], "P": [[2.813, 2.166, 1.612], [6.73, 6.408, 6.274], [2.331, 5.363, 10.022], [10.627, 1.329, 7.725], [5.931, 2.878, 8.958], [10.134, 1.435, 3.384], [8.859, 8.596, 6.029], [2.51, 1.485, 8.367]], "Si": [[3.755, 10.755, 6.649], [5.866, 9.71, 1.377], [10.723, 5.724, 8.7], [0.935, 4.834, 4.363], [9.597, 8.583, 8.887], [8.135, 4.656, 8.18], [0.198, 9.944, 11.01], [9.714, 0.966, 1.112], [3.486, 3.403, 4.327], [0.426, 7.78, 4.785], [10.364, 7.77, 1.855], [6.872, 1.319, 0.119], [6.956, 10.12, 4.335], [10.296, 3.897, 6.399], [2.614, 9.6, 4.27], [1.687, 6.105, 1.767], [2.829, 10.178, 1.371], [6.974, 3.765, 2.032]]}}, "structure_relaxed_by_dft": {"cubic_cell_side_angstrom": 11.084, "positions_angstrom": {"B": [[3.573, 2.993, 10.312], [3.798, 7.494, 3.204], [8.219, 6.098, 1.252], [7.665, 1.79, 4.015], [7.523, 7.882, 10.884], [4.55, 2.189, 6.69], [5.291, 8.723, 6.302], [4.934, 5.436, 3.017]], "O": [[1.424, 2.532, 1.451], [3.835, 8.54, 4.088], [10.551, 4.328, 4.874], [0.761, 5.523, 9.879], [8.991, 7.031, 1.907], [3.799, 2.911, 0.645], [4.896, 0.797, 6.74], [6.032, 0.192, 0.851], [6.356, 1.527, 9.642], [6.588, 9.623, 2.873], [5.646, 2.835, 7.505], [0.057, 4.958, 7.362], [4.283, 9.439, 1.36], [7.959, 7.406, 5.794], [9.606, 1.788, 8.681], [9.308, 5.155, 9.205], [10.991, 0.45, 0.253], [10.273, 8.079, 5.863], [9.906, 2.338, 2.042], [4.943, 6.81, 2.923], [3.26, 1.635, 9.732], [4.484, 2.778, 5.414], [1.031, 1.715, 8.599], [10.459, 7.302, 8.461], [7.241, 5.964, 7.683], [2.697, 0.022, 7.892], [7.511, 6.548, 0.169], [5.711, 4.697, 2.208], [5.616, 7.417, 6.621], [4.008, 4.88, 3.836], [7.192, 3.778, 9.125], [1.044, 6.354, 5.011], [9.013, 1.793, 4.382], [2.595, 7.171, 2.624], [9.642, 0.134, 2.586], [3.174, 2.416, 7.363], [1.079, 5.021, 2.784], [3.134, 10.847, 5.173], [2.101, 9.998, 2.807], [2.538, 5.551, 0.54], [1.798, 9.732, 0.217], [6.049, 9.473, 5.457], [10.338, 9.149, 0.998], [8.75, 4.029, 6.848], [2.504, 3.852, 9.88], [6.506, 5.435, 5.261], [0.4, 1.398, 3.973], [3.194, 0.692, 1.319], [10.708, 9.584, 9.579], [6.669, 8.763, 0.387], [4.259, 9.265, 6.974], [8.434, 0.858, 0.197], [6.78, 2.77, 0.797], [10.8, 8.064, 3.387], [0.447, 6.919, 1.135], [4.841, 3.527, 9.764], [1.457, 8.936, 5.155], [10.871, 2.404, 6.597], [2.034, 3.809, 4.928], [3.447, 2.424, 3.038], [10.79, 11.069, 7.194], [6.935, 0.673, 4.323], [3.11, 6.283, 9.251], [7.165, 2.84, 3.347], [8.789, 9.09, 7.511], [8.492, 9.669, 4.996], [8.199, 4.816, 1.71], [8.385, 8.315, 9.906]], "P": [[2.824, 2.188, 1.618], [6.759, 6.434, 6.277], [2.326, 5.371, 10.065], [10.667, 1.334, 7.762], [5.952, 2.885, 8.98], [10.165, 1.445, 3.381], [8.885, 8.625, 6.054], [2.521, 1.488, 8.391]], "Si": [[3.755, 10.778, 6.667], [5.891, 9.75, 1.383], [10.751, 5.734, 8.722], [0.929, 4.843, 4.381], [9.623, 8.598, 8.919], [8.155, 4.675, 8.196], [0.202, 9.972, 11.042], [9.744, 0.967, 1.107], [3.502, 3.423, 4.346], [0.41, 7.801, 4.798], [10.394, 7.796, 1.86], [6.894, 1.329, 0.122], [6.978, 10.152, 4.35], [10.32, 3.894, 6.419], [2.611, 9.621, 4.283], [1.688, 6.123, 1.78], [2.836, 10.215, 1.382], [6.996, 3.778, 2.035]]}}, "run_times": ["melt and quench on the learned potential PET-MAD-S 1.6 (with VASP's single points, to correct its pressure), 6 runs (96 to 102 atoms): 4,456 to 8,124 s each on 4 vCPUs (AMD EPYC, Intel Xeon).", "r²SCAN+rVV10 relaxation in VASP, 6 runs (96 to 102 atoms): 275 to 678 s each on 16 vCPUs (AMD EPYC, Intel Xeon).", "r²SCAN response to a field in VASP, 4 runs (96 to 102 atoms): 1,501 to 2,157 s each on 16 vCPUs (AMD EPYC).", "r²SCAN response to a field in VASP (again, by damped steps, as the Born charges had missed their sum rule), 2 runs (99 atoms): 1,676 to 3,863 s each on 16 vCPUs (AMD EPYC).", "r²SCAN+rVV10 force constants in VASP, 4 runs (96 to 102 atoms): 467 to 969 s each on 16 vCPUs (AMD EPYC).", "r²SCAN+rVV10 elastic constants in VASP, 6 runs (96 to 102 atoms): 670 to 2,261 s each on 16 vCPUs (AMD EPYC, Intel Xeon).", "HSE06 levels in VASP, 4 runs (96 to 102 atoms): 111 to 194 s each on 16 vCPUs (AMD EPYC, Intel Xeon).", "r²SCAN optical spectrum in VASP, 4 runs (96 to 102 atoms): 578 to 801 s each on 16 vCPUs (AMD EPYC, Intel Xeon)."]}